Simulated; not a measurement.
{"formula": "YNi", "space_group": "Pnma", "property": "plasma frequency and Fermi velocity", "method": {"name": "r²SCAN", "program": "The DFT code and BoltzTraP2 26.3.1", "known_error": "In our tests on 28 metals, its plasma frequencies missed the measured ones by 13% in the median and were mostly too high, most of all in the magnets Fe and FeSn, at 1.7 and 2.6 times the measured."}, "notes": ["BoltzTraP2 interpolated the bands from 555 irreducible k-points. The sums over the Fermi surface are at 300 K, without spin–orbit coupling. The plasma frequency is Drude's, unscreened. All electrons are taken to have one mean free path λ, which isn't calculated. Correlations that make electrons heavier are left out."], "values": {"plasma_frequency_eV": 3.54, "rms_fermi_velocity_1e5_m_per_s": 3.73, "resistivity_times_mean_free_path_1e-16_ohm_m2": 15.6, "lowest_plasma_frequency_eV": 2.72, "highest_plasma_frequency_eV": 3.95, "resistivity_times_mean_free_path_along_best_axis_1e-16_ohm_m2": 12.4, "resistivity_times_mean_free_path_along_worst_axis_1e-16_ohm_m2": 25.1}, "structure": {"cell": {"a": 7.187, "b": 4.074, "c": 5.488}, "sites": [["Y", "4c", 0.1803, 0.25, 0.1321], ["Ni", "4c", 0.0348, 0.25, 0.6183]], "relaxed_in": "r²SCAN", "starting_structure": "a measured one from the Crystallography Open Database"}, "ground_state": {"method": "r²SCAN", "program": "dft", "energy_above_hull_meV_per_atom": 0, "magnetic_order": "none"}, "notes_on_the_results": {"notes": ["The plasma frequency is 3.95 eV along b, 3.83 along a and 2.72 along c, with a root mean square of 3.54.", "The resistivity times λ is 12.4 × 10⁻¹⁶ Ω m² along b, 13.8 along a and 25.1 along c, with a harmonic mean of 15.6."]}, "run_times": {"this_property": ["r²SCAN single point with band energies (8 atoms, 280 k-points, bands at 90 k-points): 12 s on 4 vCPUs (AMD EPYC).", "r²SCAN single point with band energies, 4 runs (8 atoms, 280 k-points): from 11 s (bands at 320 k-points) to 31 s (bands at 555 k-points) on 16 vCPUs, summing to 78 s.", "BoltzTraP2, band interpolation and Boltzmann transport, 3 runs (8 atoms, 4 bands): from 3 s (90 irreducible k-points) to 3 s (555 irreducible k-points) on 4 vCPUs (AMD EPYC), summing to 9 s.", "Together these used 22 vCPU-minutes."]}}